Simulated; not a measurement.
{"formula": "TiPt2Au", "space_group": "P4/mmm", "property": "Bader charges", "method": {"name": "r²SCAN, with Bader's analysis of the density", "program": "our DFT code", "known_error": "In our tests on over 100 crystals, our DFT code's and VASP's mean charges of an element differed by 0.01 e in the median, and by about 0.3 e at most, in perchlorates, where our DFT code's match a calculation with all the electrons."}, "notes": ["A Bader charge is not an oxidation state: in a salt it's usually smaller, and in an alloy it also counts how the atoms share the space.", "Our own script averages the atoms' charges, and gives any maximum of the density on a bond between two like atoms of a non-metal or metalloid to those atoms.", "Electrons between the atoms, as in an electride, count as an atom's unless the density has a maximum there.", "The values leave out spin–orbit coupling."], "structure": {"cell": {"a": 3.357, "c": 5.66}, "sites": [["Ti", "1a", 0, 0, 0], ["Pt", "2h", 0.5, 0.5, 0.2396], ["Au", "1b", 0, 0, 0.5]], "relaxed_in": "r²SCAN", "starting_structure": "a calculated one from the Alexandria database"}, "values": {"mean_charges_e": {"Ti": 1.7, "Pt": -0.73, "Au": -0.23}, "mean_basin_volumes_Å3": {"Ti": 9.0, "Pt": 18.9, "Au": 17.1}}, "ground_state": {"method": "r²SCAN", "program": "our DFT code", "energy_above_hull_meV_per_atom": 65, "magnetic_order": "none"}, "run_times": {"this_property": ["Our DFT code, r²SCAN single point with Bader charges (4 atoms, 3,136 k-points): 20 s on 4 vCPUs (Intel Xeon)."]}}